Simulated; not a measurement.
{"formula": "YMg3Pd2", "space_group": "P6/mmm", "property": "optical response and colour of a metal", "method": {"name": "r²SCAN", "program": "dft", "known_error": "In our tests on 21 metals, its reflectance near 633 nm missed the measured one by 4 percentage points in the median, but by 19 to 28 in copper, TiN and AuAl₂, and in an earlier test by 38 in VN."}, "notes": ["The spectrum is that of independent particles, without local fields or spin–orbit coupling. The free electrons' damping isn't calculated, but taken as 0.1 eV. The transitions between bands are smeared by 0.1 eV, and their lifetimes, which would smooth peaks and dips, are left out.", "A reflectance is a flat surface's at normal incidence, and the colour is that of its mirror reflection in daylight. They and ε are means over polarisations. The film is free-standing and has that mean ε, and the sunlight is AM1.5G. The sphere is far smaller than the wavelength, and a value for a range is a mean over photon energy.", "The lowest plasmon is taken as the first energy at which ε₁ rises through zero with an ε₂ under 2, or under 5 if that zero is sharp. The strongest peak of energy loss can lie far higher."], "values": {"unscreened_plasma_energy_of_free_electrons_eV": 5.17, "least_unscreened_plasma_energy_over_polarisations_eV": 4.53, "polarisation_of_plasmon_and_onset": "along c", "lowest_plasmon_eV": 7.53, "interband_onset_eV": null, "reflectance_percent": {"450 nm": 45, "550 nm": 57, "633 nm": 72, "650 nm": 74}, "permittivity_at_633_nm": {"ε1": -10, "ε2": 7.3}, "interband_ε2": {"0.5 eV": 75, "0.75 eV": 45, "1 eV": 31, "1.25 eV": 27, "1.5 eV": 16, "2 eV": 6.7, "3 eV": 7.5, "5 eV": 3.7}, "plasmonic_quality_−ε1/ε2_at_633_nm": 1.4, "colour_CIELAB": {"L*": 81, "a*": 7, "b*": 14, "C*": 16}, "sunlight_absorbed_by_an_opaque_piece_percent": 32, "daylight_through_a_10_nm_film_percent": 49, "width_of_hyperbolic_range_eV": 0.0, "absorption_of_a_small_sphere_in_water_um2_per_um3": {"400 to 700 nm": 31, "700 to 1350 nm": 3.7}, "mean_interband_ε2_from_800_to_2500_nm": 36}, "structure": {"cell": {"a": 5.666, "c": 4.309}, "sites": [["Y", "1a", 0, 0, 0], ["Mg", "3g", 0.5, 0, 0.5], ["Pd", "2c", "1/3", "2/3", 0]], "relaxed_in": "r²SCAN", "starting_structure": "a calculated one from the Alexandria database"}, "ground_state": {"method": "r²SCAN", "program": "dft", "energy_above_hull_meV_per_atom": 71, "magnetic_order": "none"}, "notes_on_the_results": {"notes": ["The free electrons' plasma energy is 5.17 eV (4.5 across c and 6.3 along c). The plasmon is given for light polarised along c, where the crystal conducts best. That polarisation's ε₁ first rises through zero at 3.31 eV, but with an ε₂ of 5.6 that is too damped to count as a plasmon. The lowest zero that is sharp, or has little loss, is the plasmon at 7.53 eV. By axis, the lowest plasmons are: none under 8 eV across c and 7.53 eV (a zero at 3.31 eV is too damped) along c.", "Up to 8 eV, the mean ε₂ of the transitions between bands has a local peak of 10 at 3.8 eV. For light polarised along c, the ε₂ of the transitions between bands is already over 1 at 0.3 eV, the lowest energy that is looked at, so no onset is given. A clear window, in which it stays under 1 just above the plasmon, is looked for only where the plasmon lies under 5 eV.", "At 633 nm, by axis, ε is −8.7 + 8.4i across c and −13 + 5.1i along c. Depending on the polarisation, it reflects 67% across c and 83% along c, a contrast of 16 points.", "The absorption of a small sphere of it in water has no strong, clear peak between 0.5 and 5 eV, but rises to 141 μm² per μm³ by 5 eV. The sphere's plasmon needs ε₁ near −3.5 and a small ε₂.", "From 7.53 eV to 8 eV, the highest that is looked at, ε₁ is negative for one polarisation and positive for another, and that is the widest of several such stretches. But to count as hyperbolic it has to be larger in size than ε₂ in both, and no such range is 0.05 eV wide. Within that stretch it comes nearest at 7.99 eV, where ε is −0.50 + 2.1i across c and 0.36 + 1.9i along c."]}, "run_times": {"this_property": ["r²SCAN single point with independent-particle optics (6 atoms, 640 k-points, 90 bands, k·p interpolation between the k-points): 69 s on 4 vCPUs (Intel Xeon)."]}}